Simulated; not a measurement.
{"formula": "CaPd3B", "space_group": "P2_1/m", "property": "orbital make-up of the electronic states", "method": {"name": "r²SCAN, with Löwdin's projections of the states", "program": "our DFT code", "known_error": "In our tests on 61 crystals, our DFT code and VASP agreed within 0.05 eV on a centre and 1 point on a share nine times in ten, but another choice of orbitals often changes a share by 10 to 60% of itself, and typically moves a centre by 0.1 eV, or by 0.3 for an early metal's d and 0.7 for a metal's p."}, "notes": ["Our DFT code projects the states on free atoms' orbitals, made orthogonal by Löwdin's method, and our own script averages over energy, so counts and shares are approximate.", "A shell's centre is the mean energy of the middle 80% of its filled states, over all its element's atoms, and its marks are the means around their 10% and 90% points. Its count includes its share of the bonds, so a formally empty shell has one too.", "Energies are from the Fermi level, and states are counted down to −12 eV, or −17 for B 2p. A shell may have gaps between its marks, so its centre is a mean and needn't be a level. Weight in a distant band can pull a mark far out, and the centre too.", "Densities of states are of both spins, and are converged to about 5%, except beside narrow peaks and in dips. Those at the Fermi level are averaged over about 0.1 eV, so beside a steep edge they take in its tail.", "The rest of the states lies in shells that aren't named, such as most elements' outer s, or in no orbital, as between the atoms. Most metals' empty p shells aren't projected on, so their neighbours' counts and shares take in part of that weight.", "The empty d shell of Ca is projected on for the shares, and not for the counts.", "The d shell of Ca is wide enough to take in part of the neighbours' states, so its weight at the Fermi level can be too high."], "structure": {"cell": {"a": 5.286, "b": 5.981, "c": 5.521, "beta": 116.77}, "sites": [["Ca", "2e", 0.2288, 0.25, 0.2361], ["Pd", "2e", 0.7644, 0.25, 0.7025], ["Pd", "4f", 0.2596, 0.0049, 0.7475], ["B", "2e", 0.5748, 0.25, 0.9566]], "relaxed_in": "r²SCAN", "starting_structure": "a calculated one from the Open Quantum Materials Database"}, "values": {"filled_shells": {"Pd 4d": {"electrons_per_atom": 9.3, "centre_eV": -3.39, "lower_mark_eV": -5.3, "upper_mark_eV": -1.8}, "B 2p": {"electrons_per_atom": 2.4, "centre_eV": -4.47, "lower_mark_eV": -6.0, "upper_mark_eV": -0.7}}, "states_at_the_fermi_level_per_eV_per_atom": 0.23, "mean_states_per_eV_per_atom_in_ranges_from_the_fermi_level": {"−1.5 to 0 eV": 0.33, "−0.3 to 0 eV": 0.3, "0 to 0.3 eV": 0.23, "0 to 1.5 eV": 0.33}, "shares_at_the_fermi_level_percent": {"Pd 4d": 34, "B 2p": 29, "Ca 3d": 11, "the rest": 26}, "states_at_the_fermi_level_per_eV_per_atom_of_its_element": {"Ca 3d": 0.13, "Pd 4d": 0.13, "B 2p": 0.33}}, "ground_state": {"method": "r²SCAN", "program": "our DFT code", "energy_above_hull_meV_per_atom": 70, "magnetic_order": "none"}, "notes_on_the_results": {"notes": ["Within 1.5 eV of the Fermi level the density of states, per eV and atom and averaged over about 0.1 eV, is highest (0.76) at the lower end of that range. Within 1.5 eV of the Fermi level it is lowest (0.22) at −0.70 eV."]}, "run_times": {"this_property": ["Our DFT code, r²SCAN single point with density of states, 2 runs (10 atoms, 336 k-points, 2,002-point k-mesh for the density of states): 35 to 36 s each on 16 vCPUs (AMD EPYC).", "Of these, the runs added for the analysis of the shells (methods run: r²SCAN) used 9.6 vCPU-minutes.", "Of these, the runs added for the analysis of the Fermi level (methods run: r²SCAN) used 9.3 vCPU-minutes.", "A calculation may also rest on runs that weren't added for it."]}}